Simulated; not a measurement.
{"formula": "YFe6Al6", "space_group": "Immm", "property": "magnetic moments under pressure", "method": {"name": "r²SCAN, from cells of slightly less and more volume with the shape and atoms relaxed, at 0 K", "program": "dft", "known_error": "In our tests of r²SCAN on three strongly magnetic metals, the net moment's fall with pressure was within 12% of the measured one in two of them, but three times too small in YFe₂, and in 29 crystals whose d ln m/d ln V was 1 or more, another meta-GGA found no magnetic order in half, and typically differed by a factor of two in the rest."}, "notes": ["The remaining notes are on the crystal's structure and ground state.", "r²SCAN can give a metal moments that are too large, or that the real one lacks, and can choose the wrong order."], "caution": "The crystal's structure or ground state is in some doubt; see the notes after the results.", "values": {"log_moment_slope_with_log_volume": 1.51, "hydrostatic_bulk_modulus_GPa": 120}, "structure": {"cell": {"a": 4.968, "b": 8.604, "c": 8.631}, "sites": [["Y", "2a", 0, 0, 0], ["Fe", "4h", 0, 0.2606, 0.5], ["Fe", "8k", 0.25, 0.25, 0.25], ["Al", "4g", 0, 0.338, 0], ["Al", "4i", 0, 0, 0.3472], ["Al", "4j", 0.5, 0, 0.1964]], "relaxed_in": "r²SCAN", "starting_structure": "a calculated one from the Materials Project"}, "ground_state": {"method": "r²SCAN", "program": "dft", "energy_above_hull_meV_per_atom": 0, "magnetic_order": "ferromagnetic", "kind_of_order_is_decided_in_this_method": false}, "notes_on_the_results": {"notes": ["With 2% less and more volume (steps of 0.02 in ln V), and the shape and atoms relaxed, in the same magnetic order, the pressure changes by +2.52 and −2.29 GPa, which is a bulk modulus of 120 GPa. Each 1% of volume changes a by 0.30%, b by 0.36% and c by 0.34%.", "The integral of the spin density's size, which is 1.22 μB per atom, changes by −3.02% when squeezed and by +3.02% when stretched, so d ln m/d ln V is 1.51. The net moment changes by −0.301 and +0.297 μB per formula unit.", "The remaining notes are on the crystal's structure and ground state.", "The magnetic order is undecided, since the lowest states are too close to rank with confidence."]}, "run_times": {"this_property": ["r²SCAN relaxation in a fixed cell, 6 runs (13 atoms, 500 k-points, spin-polarised): from 35 s (3 steps) to 91 s (2 steps) on 16 vCPUs (Intel Xeon), summing to 5.5 min."]}}